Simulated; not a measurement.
{"formula": "Ti6VGa5", "space_group": "P2/m", "property": "magnetic ground state among collinear orders", "method": {"name": "r²SCAN", "program": "dft", "known_error": "On metals of V to Ni other than oxides and halides in our tests, it told rightly whether a magnet has a net moment or is an antiferromagnet in 82 of 96, made strong magnets' net moments 14% too large on average, and gave moments to 13 of 22 that have no magnetic order. Its competing phases and elements may have used any of our builds. Put on one zero, their energies agreed within 0.13 meV per atom in nine of ten, but about one magnetic run in fifty ended in another state."}, "notes": ["The moments are spins alone, and a site's is that within a sphere whose radius is about 0.4 of its atom's shortest bond.", "A label such as Ti1 counts that element's sites, in the structure's order.", "Plain r²SCAN's moments in the antiferromagnetic metals that we tested were about right where the measured ones are large, but 1 to 2 μB too high where those are about 2 μB or less. Plain r²SCAN also gives moments, small or large, to many metals that have no magnetic order."], "caution": "Some of these results are doubtful; see the notes after them.", "values": {"magnetic_order": "antiferromagnetic", "kind_of_order_is_decided_in_this_method": true, "net_moment_μB_per_formula_unit": 0.0, "site_moments_μB": {"Ti1": [0.5, -0.5], "Ti2": [0.42, -0.42], "V": [1.78, -1.78]}, "list_of_orders": [{"order": "the ground state's order (spins opposed in none of the V–V pairs at 4.77 Å, all at 5.69 Å and none at 6.90 Å)", "energy_meV_per_magnetic_atom": -43}, {"order": "spins opposed in none of the V–V pairs at 4.77 Å, all at 5.69 Å and all at 6.90 Å", "energy_meV_per_magnetic_atom": -13.6}, {"order": "parallel spins on V", "energy_meV_per_magnetic_atom": 0}, {"order": "spins opposed in all of the V–V pairs at 4.77 Å, all at 5.69 Å and none at 6.90 Å", "energy_meV_per_magnetic_atom": 3.8}]}, "structure": {"cell": {"a": 4.804, "b": 5.65, "c": 6.917, "beta": 92.78}, "sites": [["Ti", "2i", 0, 0.2454, 0], ["Ti", "4o", 0.3402, 0.2469, 0.6688], ["V", "1d", 0.5, 0, 0], ["Ga", "1e", 0.5, 0.5, 0], ["Ga", "2m", 0.1708, 0, 0.3274], ["Ga", "2n", 0.1617, 0.5, 0.337]], "relaxed_in": "r²SCAN", "starting_structure": "a calculated one from the Alexandria database"}, "ground_state": {"method": "r²SCAN", "program": "dft", "energy_above_hull_meV_per_atom": 48}, "notes_on_the_results": {"notes": ["By their coarse meshes of k-points, the list's energies can be several meV off.", "Spins are parallel out to 4.80 Å, and opposed in all of the V–V pairs at 5.65 Å and in none at 6.92 Å. The spins form alternating (010) layers, 5.6 Å apart.", "This is the lowest state found from ten collinear starts. The list's distances and energies, per V, are from rougher runs with fewer k-points, on the structure relaxed from parallel spins. With the two compared states relaxed and with the full k-points, this state lies 52 meV per V below the state whose large V spins are parallel. The list leaves out further states, from +15.8 up."]}}